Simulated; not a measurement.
{"formula": "AgCuF4", "space_group": "C2/c", "property": "electric field gradients and quadrupole couplings", "method": {"name": "r²SCAN+U (U = 3 eV on Cu)", "program": "dft", "known_error": "In our tests on 74 crystals, none a known magnet or with a U, 83 quadrupole couplings lay typically 10% from the measured ones, but small ones can be far off, and in four salts with nearly degenerate d orbitals Fe's Mössbauer splittings were mostly 1.6 to 3 times too large."}, "notes": ["The gradients are for atoms at rest. Vzz is the tensor's principal value of largest size. A coupling is the size of eQVzz/h, for the isotope's tabulated quadrupole moment Q (Stone, IAEA, INDC(NDS)-0833, 2021). A site's number counts its element's sites in the structure's order.", "The gradients are those of the magnetic state, whose order, uneven filling of the orbitals or slight distortion can give a site a gradient or an asymmetry that the structure's symmetry forbids. Where it makes a site's atoms differ, the largest is given. An NQR line leaves out the hyperfine field of that order, which would split it.", "The remaining notes are on the crystal's structure and ground state.", "r²SCAN+U can choose the wrong magnetic order, or give one to a crystal that really has none.", "Where Cu is beyond divalent, the gap and the moments can be false: r²SCAN with a U gave both to LaCuO₃, whose films are paramagnetic metals (Wang et al., arXiv:2504.07369, 2025)."], "caution": "The crystal's structure or ground state is in some doubt; see the notes after the results.", "structure": {"cell": {"a": 7.22, "b": 10.409, "c": 5.261, "beta": 132.47}, "sites": [["Ag", "4e", 0, 0.1307, 0.25], ["Cu", "4e", 0, 0.6148, 0.25], ["F", "8f", 0.1473, 0.2623, 0.6629], ["F", "8f", 0.2314, 0.4931, 0.3178]], "relaxed_in": "r²SCAN+U (U = 3 eV on Cu)", "starting_structure": "a calculated one from the Alexandria database"}, "values": {"sites": {"Ag": {"Vzz_1e21_V_per_m2": -23.2, "asymmetry": 0.26}, "Cu": {"Vzz_1e21_V_per_m2": -21.6, "asymmetry": 0.08, "Vzz_axis": "at 82° to its shortest bond (to F)", "isotope": "63Cu", "quadrupole_coupling_size_MHz": 115, "highest_NQR_line_MHz": 57.4}, "F1": {"Vzz_1e21_V_per_m2": 13.2, "asymmetry": 0.22}, "F2": {"Vzz_1e21_V_per_m2": 11.5, "asymmetry": 0.32}}}, "ground_state": {"method": "r²SCAN+U", "program": "dft", "energy_above_hull_meV_per_atom": 66, "magnetic_order": "ferrimagnetic"}, "notes_on_the_results": {"notes": ["By Löwdin's projections, Cu's d orbitals hold 9.15 electrons, and dxy + dx²−y² − (dxz + dyz)/2 − dz² is −0.77, with z along the axis of Vzz. These counts move charge from anions to cations, so they compare only between sites with like neighbours, and to about 0.03 electron. A positive imbalance makes Vzz more positive, but uneven p orbitals, which aren't counted, often outweigh it.", "The remaining notes are on the crystal's structure and ground state.", "The electrons with a U may settle in several states, and this is the lowest that a search found in this cell.", "The crystal has moments on Ag, which has no U, and in our tests on such compounds the gap in r²SCAN+U was typically a third of HSE06's."]}, "run_times": {"this_property": ["r²SCAN+U single point with electric field gradients (12 atoms, 245 k-points, spin-polarised): 20 s on 16 vCPUs (AMD EPYC).", "r²SCAN+U single point (12 atoms, 245 k-points, spin-polarised): 22 s on 16 vCPUs (AMD EPYC).", "Together these used 11 vCPU-minutes."]}}